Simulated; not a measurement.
{"formula": "MgB2", "space_group": "P6/mmm", "property": "Bader charges", "method": {"name": "r²SCAN, with Bader's analysis of the density", "program": "our DFT code", "known_error": "In our tests on over 100 crystals, our DFT code's and VASP's mean charges of an element differed by 0.01 e in the median, and by about 0.3 e at most, in perchlorates, where our DFT code's match a calculation with all the electrons."}, "notes": ["A Bader charge is not an oxidation state: in a salt it's usually smaller, and in an alloy it also counts how the atoms share the space.", "Our own script averages the atoms' charges, and gives any maximum of the density on a bond between two like atoms of a non-metal or metalloid to those atoms.", "Electrons between the atoms, as in an electride, count as an atom's unless the density has a maximum there."], "structure": {"cell": {"a": 3.068, "c": 3.514}, "sites": [["Mg", "1a", 0, 0, 0], ["B", "2d", "1/3", "2/3", 0.5]], "relaxed_in": "r²SCAN", "starting_structure": "a measured one from the Crystallography Open Database"}, "values": {"mean_charges_e": {"Mg": 1.67, "B": -0.84}, "mean_basin_volumes_Å3": {"Mg": 4.9, "B": 11.8}}, "ground_state": {"method": "r²SCAN", "program": "our DFT code", "energy_above_hull_meV_per_atom": 0, "magnetic_order": "none"}, "run_times": {"this_property": ["Our DFT code, r²SCAN single point with Bader charges (3 atoms, 9,196 k-points): 4 s on 4 vCPUs (Intel Xeon)."]}}